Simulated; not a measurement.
{"formula": "Nb6Mo5Mn", "space_group": "Immm", "property": "Bader charges", "method": {"name": "r²SCAN, with Bader's analysis of the density", "program": "our DFT code", "known_error": "In our tests on over 100 crystals, our DFT code's and VASP's mean charges of an element differed by 0.01 e in the median, and by about 0.3 e at most, in perchlorates, where our DFT code's match a calculation with all the electrons."}, "notes": ["Sites are numbered by element in the order of the structure's list, and are given only where an element's atoms differ by 0.05 e or more.", "A Bader charge is not an oxidation state: in a salt it's usually smaller, and in an alloy it also counts how the atoms share the space.", "Our own script averages the atoms' charges, and gives any maximum of the density on a bond between two like atoms of a non-metal or metalloid to those atoms.", "Electrons between the atoms, as in an electride, count as an atom's unless the density has a maximum there.", "The remaining notes are on the crystal's structure and ground state.", "r²SCAN can give a metal moments that are too large, or that the real one lacks, and can choose the wrong order."], "structure": {"cell": {"a": 4.531, "b": 6.42, "c": 13.65}, "sites": [["Nb", "4g", 0, 0.2467, 0], ["Nb", "8l", 0, 0.2517, 0.3321], ["Mo", "2b", 0, 0.5, 0.5], ["Mo", "4i", 0, 0, 0.1672], ["Mo", "4j", 0.5, 0, 0.3372], ["Mn", "2c", 0.5, 0.5, 0]], "relaxed_in": "r²SCAN", "starting_structure": "a calculated one from the Alexandria database"}, "values": {"mean_charges_e": {"Nb": 0.57, "Mo": -0.62, "Mn": -0.32}, "charges_of_unlike_sites_e": {"Mo1": -0.65, "Mo2": -0.57, "Mo3": -0.65}, "mean_basin_volumes_Å3": {"Nb": 15.3, "Mo": 18.4, "Mn": 15.0}}, "ground_state": {"method": "r²SCAN", "program": "our DFT code", "energy_above_hull_meV_per_atom": 26, "magnetic_order": "antiferromagnetic"}, "run_times": {"this_property": ["Our DFT code, r²SCAN single point with Bader charges (24 atoms, 216 k-points, spin-polarised): 81 s on 16 vCPUs (AMD EPYC)."]}}